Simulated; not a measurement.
{"material": "amorphous Mg₅₆Cu₂₃P₂₁", "nominal_atomic_percent": {"Cu": 23.0, "Mg": 56.0, "P": 21.0}, "how_its_cells_were_made": "The learned potential PET-MAD-S 1.6 cooled 6 melts of about 100 atoms (starting temperature 1300 to 1500 K) at 14 to 17 K/ps, with its pressure corrected to DFT's, to 45% of their starting temperature, and then to 300 K in a few ps. VASP, in r²SCAN at one k-point, without spin, then relaxed each glass's atoms and volume at 0 K. So fast a quench leaves more disorder than a real glass has, and the composition may really crystallise or unmix.", "caution": "Some of these results are doubtful; see the notes after them.", "cell": "Number 4 of 6. One cell's values scatter about the glass's.", "atoms_in_the_cell": {"Cu": 23, "Mg": 56, "P": 21}, "structure": {"method": "A learned potential's quench, relaxed in r²SCAN by VASP.", "cubic_cell_side_angstrom": 12.216, "positions_angstrom": {"Cu": [[9.14, 3.37, 0.63], [10.12, 4.59, 2.79], [2.4, 2.62, 3.03], [12.02, 4.83, 4.22], [0.1, 2.18, 11.68], [7.49, 9.16, 2.02], [0.53, 11.96, 11.77], [6.15, 6.89, 1.19], [11.44, 6.56, 2.07], [9.05, 5.0, 9.99], [7.59, 3.18, 10.89], [3.72, 6.87, 1.77], [3.71, 4.66, 0.54], [0.13, 8.55, 1.01], [7.73, 6.21, 11.5], [4.46, 8.8, 0.4], [11.44, 4.79, 9.71], [1.1, 6.57, 5.69], [2.97, 12.11, 2.78], [6.48, 4.98, 9.66], [1.54, 1.09, 1.25], [3.15, 11.53, 0.35], [1.74, 3.4, 0.76]], "Mg": [[7.17, 0.93, 5.41], [9.96, 5.03, 7.44], [10.54, 7.17, 10.97], [4.78, 6.49, 11.26], [5.28, 8.48, 3.01], [0.38, 2.73, 8.3], [5.9, 0.94, 9.07], [1.19, 0.87, 4.42], [11.41, 4.63, 0.2], [8.45, 10.88, 10.06], [9.64, 9.02, 7.06], [4.78, 3.18, 10.77], [0.66, 8.16, 3.61], [2.25, 3.96, 5.21], [7.8, 3.2, 8.3], [9.62, 0.67, 7.25], [8.82, 2.35, 3.04], [4.58, 4.64, 2.9], [7.01, 8.74, 11.73], [11.38, 10.92, 5.2], [0.24, 11.16, 2.08], [1.74, 9.67, 11.23], [8.61, 6.36, 1.77], [1.83, 4.18, 10.6], [4.85, 3.68, 7.7], [10.35, 6.77, 4.58], [11.96, 2.72, 2.37], [1.63, 5.32, 2.53], [10.92, 10.18, 11.75], [3.5, 6.74, 4.73], [8.41, 11.43, 3.14], [6.6, 4.31, 0.73], [7.7, 8.75, 4.61], [1.75, 6.75, 0.06], [11.1, 2.61, 5.28], [4.21, 1.88, 1.36], [5.96, 6.49, 6.64], [10.44, 0.72, 0.69], [4.46, 1.91, 4.44], [4.34, 11.03, 4.69], [2.17, 9.05, 6.17], [6.44, 10.53, 7.0], [0.0, 11.43, 9.23], [2.63, 9.47, 1.92], [0.29, 8.33, 8.41], [10.15, 2.6, 10.4], [2.43, 1.17, 10.86], [2.22, 5.8, 7.91], [5.5, 11.15, 1.61], [7.37, 1.12, 0.27], [4.49, 10.43, 10.55], [7.72, 4.85, 4.62], [4.36, 8.48, 8.24], [10.07, 8.93, 2.15], [2.6, 0.28, 7.6], [7.98, 7.27, 9.08]], "P": [[8.42, 6.86, 6.36], [8.41, 1.03, 9.44], [0.1, 4.64, 6.51], [0.8, 6.42, 9.95], [2.38, 10.05, 8.61], [6.56, 1.07, 2.92], [8.51, 10.81, 0.5], [12.21, 0.6, 6.9], [8.62, 10.98, 5.78], [8.71, 2.86, 5.97], [6.5, 9.49, 9.28], [4.64, 6.06, 8.76], [5.06, 4.53, 5.33], [2.88, 2.61, 8.81], [1.79, 10.59, 4.16], [11.81, 8.48, 5.95], [4.96, 0.58, 11.44], [10.74, 0.51, 3.35], [5.0, 0.45, 6.63], [10.4, 9.38, 9.41], [5.07, 8.73, 5.6]]}}, "density": {"method": "The volume that VASP's r²SCAN gave after the learned potential's quench.", "known_error": "Against 31 measured amorphous metals it was 3% high on average, and its root-mean-square error in a change was 9%.", "g_per_cm3": 3.16}, "resistivity": {"method": "Calculated by the Kubo–Greenwood formula, in r²SCAN without spin, by our plane-wave PAW DFT code, at 500 eV on a shifted 3×3×3 mesh. The formula's delta function is broadened to a half-width of 0.1 eV at 1/e of its height. The conductivity is averaged over the axes. The structure is VASP's relaxed one, with no thermal motion, so the temperature enters only by the Fermi function. Spin–orbit coupling, localisation beyond the cell, and a real sample's impurities, voids and surfaces are left out.", "known_error": "It narrowly missed our bar on 93 measured amorphous metals with under 40% of Mn, Fe and Co. It was about 10% low on average, and the root-mean-square error of the logarithm was 26% (32% among films), against 53% for one constant. By a split made afterwards, the 71 that are based on transition metals give 21% against 28%, with 83% of clearly different pairs in the right order, where our bar is 85%. All ten that measure over 300 µΩ cm came out at 0.4 to 0.7 of that. Only one of the 93 held nitrogen, and none was a boride or phosphide of an early transition metal.", "cautions": ["Some of these results are doubtful; see the notes after them."], "at_300_k_microohm_cm": 452.0, "at_other_broadenings_microohm_cm": {"0.05 eV": 971.0, "0.2 eV": 401.0, "0.4 eV": 347.0}, "notes_on_the_results": {"cautions": ["In this cell, the program found no broadening at which the conductivity is level at 300 K.", "Halving or doubling the broadening changes it by over a fifth, so it isn't converged.", "The ten checked alloys that were calculated at over 200 µΩ cm came out at 0.5 to 1.4 of their measured values, and mostly too low."]}}, "density_of_states": {"method": "Our sums over the same levels, in r²SCAN without spin, by our plane-wave PAW DFT code, each broadened by exp(−x²/s²) with s = 0.15 eV, and counting both spins.", "known_error": "It wasn't checked against measurements. A measured Sommerfeld coefficient is larger than the bare one, by the electrons' coupling to vibrations and spins.", "at_the_fermi_level_per_ev_and_atom": 0.19}, "notes_on_the_results": {"caution": ["Some or all of this alloy's cells have partly unmixed, into domains about as wide as a cell. So the values can depend on the cell's size, and needn't be a uniform glass's."]}, "run_times": ["r²SCAN ground state and Kubo–Greenwood sums in our DFT code (100 atoms): 188 s on 16 vCPUs (AMD EPYC)."]}